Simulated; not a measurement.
{"formula": "Fr2PtSe2", "space_group": "Immm", "property": "spin–orbit splittings at the band edges", "method": {"name": "r²SCAN with spin–orbit coupling", "program": "dft", "known_error": "In our tests on 11 semiconductors with no atom heavier than tellurium, r²SCAN's split-off energies were typically 5% under the measured ones (in Carrier and Wei, arXiv:cond-mat/0403409), while its gaps are usually too narrow, and its spin splittings have had only one test against measurement (Sakano et al., arXiv:1205.3005)."}, "notes": ["The bands, and so the gap, were made self-consistent with spin–orbit coupling, with no atom moved.", "The crystal has an inversion, which with time reversal keeps every level twofold, so no band's spins are split.", "Coordinates of k are in the reciprocal axes of the conventional cell.", "The remaining notes are on the crystal's structure and ground state.", "Nearly all the compounds of Fr from which the hull is built are copies of like elements' compounds, so a missing competing phase is likelier than usual.", "The gap in r²SCAN+rVV10 is typically 20 to 30% too narrow, by our tests."], "values": {"r²SCAN_gap_without_the_coupling_eV": 1.18, "r²SCAN_gap_with_the_coupling_eV": 1.16, "valence_top_at": "Γ", "conduction_bottom_at": "near k = (0.27, 0.49, 0)", "valence_spin_splitting_meV": 0, "valence_spin_splitting_coefficient_α_eV_Å": 0, "conduction_spin_splitting_meV": 0, "conduction_spin_splitting_coefficient_α_eV_Å": 0}, "structure": {"cell": {"a": 3.856, "b": 7.837, "c": 10.865}, "sites": [["Fr", "4i", 0, 0, 0.3047], ["Pt", "2b", 0, 0.5, 0.5], ["Se", "4g", 0, 0.2041, 0]], "relaxed_in": "r²SCAN+rVV10", "starting_structure": "a guess, made by putting other elements into another crystal's structure, with its cell estimated from like compounds, by learned potentials and a fit to DFT's volumes"}, "ground_state": {"method": "r²SCAN+rVV10", "program": "dft", "energy_above_hull_meV_per_atom": 0, "magnetic_order": "none"}, "notes_on_the_results": {"notes": ["Without the coupling, neither edge is a threefold level that lies clear of the other bands, so no split-off energy is given."]}, "run_times": {"this_property": ["r²SCAN single point, 2 runs (5 atoms): 13 s (72 k-points) and 22 s (288 k-points) on 4 vCPUs (Intel Xeon).", "r²SCAN single point with band energies, 3 runs (5 atoms, 72 k-points): from 16 s (bands at 17 k-points) to 30 s (bands at 84 k-points) on 4 vCPUs (Intel Xeon), summing to 65 s.", "r²SCAN+SOC single point with band energies (5 atoms, 72 k-points, with a search for the band edges over many further k-points): 1.7 min on 16 vCPUs (Intel Xeon).", "Together these used 34 vCPU-minutes."]}}